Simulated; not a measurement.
{"formula": "U2H2BrCl3", "space_group": "P3m1", "property": "band gap", "method": {"name": "HSE06, without phonons or spin–orbit coupling", "program": "dft", "known_error": "We have no test on such magnets, and in our tests on four magnetic dioxides of actinides HSE06 missed the measured gap by 0.3 eV on average."}, "notes": ["Whether the gap is direct is judged in the zone of the magnetic cell, which is 4 times as large as the crystal's primitive cell and folds its bands.", "Spin–orbit coupling, which is left out, splits a partly filled f shell, and may change this gap markedly.", "The remaining notes are on the crystal's structure and ground state.", "A partly filled 5f shell has several states in r²SCAN, and a calculation can end in one that is up to 0.1 eV per atom above the lowest, with another gap and another ranking of the magnetic orders.", "The ground state's moments on uranium are the spins alone, without the orbital moments that spin–orbit coupling brings. The real moments on uranium, and their order, may be quite different, or they may vanish.", "r²SCAN puts the filled 5f levels of uranium too high and the empty ones too low, so the real gap may be much wider than r²SCAN's, as it was by 1.5 to 2 eV in our tests of three dioxides.", "r²SCAN+rVV10 can choose the wrong magnetic order, or give one to a crystal that really has none."], "caution": "The crystal's structure or ground state is in some doubt; see the notes after the results.", "structure": {"cell": {"a": 3.927, "c": 13.188}, "sites": [["U", "1a", 0, 0, 0], ["U", "1a", 0, 0, 0.4879], ["H", "1b", "1/3", "2/3", 0.4878], ["H", "1c", "2/3", "1/3", 0.9982], ["Br", "1b", "1/3", "2/3", 0.8497], ["Cl", "1b", "1/3", "2/3", 0.1349], ["Cl", "1c", "2/3", "1/3", 0.3524], ["Cl", "1c", "2/3", "1/3", 0.623]], "relaxed_in": "r²SCAN+rVV10", "starting_structure": "a calculated one from the Open Quantum Materials Database"}, "values": {"band_gap_eV": 2.37, "gap_type": "direct", "least_direct_gap_eV": 2.37, "band_gap_with_spin_orbit_eV": null}, "ground_state": {"method": "r²SCAN+rVV10", "program": "dft", "energy_above_hull_meV_per_atom": 15, "band_gap_eV": 1.16, "band_gap_with_spin_orbit_eV": 1.01, "magnetic_order": "antiferromagnetic"}, "notes_on_the_results": {"notes": ["HSE06 with spin–orbit coupling isn't set up here for magnets. The change that the coupling makes in r²SCAN+rVV10 would leave a gap of 2.22 eV, but what it does to this partly filled shell there needn't hold in HSE06.", "The remaining notes are on the crystal's structure and ground state.", "In its magnetic order, a distortion shifts atoms by up to 0.01 Å, which is averaged out in the structure that is given."]}, "run_times": {"this_property": ["HSE06 single point with band energies, with its SCF unconverged, 2 runs (32 atoms, 12 k-points, bands at 6 k-points, spin-polarised): 2.4 to 2.6 min each on 32 vCPUs.", "PBEsol+U single point, 2 runs (32 atoms, 4 k-points, spin-polarised): 46 s to 8.2 min each on 4 vCPUs (Intel Xeon).", "PBEsol+U search for the lowest filling of the orbitals (32 atoms, 4 k-points, spin-polarised, light settings): 12 min on 4 vCPUs (Intel Xeon).", "HSE06 single point with band energies (32 atoms, 12 k-points, bands at 6 k-points, spin-polarised): 64 min on 32 vCPUs (Intel Xeon).", "Together these used 38 vCPU-hours."]}}